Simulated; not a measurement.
{"formula": "C9H5ClN2O2", "space_group": "P-1", "property": "spin–orbit splittings at the band edges", "method": {"name": "r²SCAN with spin–orbit coupling", "program": "dft", "known_error": "In our tests on 11 semiconductors with no atom heavier than tellurium, r²SCAN's split-off energies were typically 5% under the measured ones (in Carrier and Wei, arXiv:cond-mat/0403409), while its gaps are usually too narrow, and its spin splittings have had only one test against measurement (Sakano et al., arXiv:1205.3005)."}, "notes": ["The bands, and so the gap, were made self-consistent with spin–orbit coupling, with no atom moved.", "The crystal has an inversion, which with time reversal keeps every level twofold, so no band's spins are split.", "Coordinates of k are in the reciprocal axes of the conventional cell.", "The remaining notes are on the crystal's structure and ground state.", "In a crystal of molecules, the gap in r²SCAN+rVV10 was typically 35 to 45% narrower than by G₀W₀ in our tests."], "values": {"r²SCAN_gap_without_the_coupling_eV": 2.67, "r²SCAN_gap_with_the_coupling_eV": 2.67, "valence_top_at": "near k = (0.21, −0.37, 0.5)", "conduction_bottom_at": "near k = (0.5, 0.38, 0.46)", "valence_spin_splitting_meV": 0, "valence_spin_splitting_coefficient_α_eV_Å": 0, "conduction_spin_splitting_meV": 0, "conduction_spin_splitting_coefficient_α_eV_Å": 0}, "structure": {"cell": {"a": 6.562, "b": 6.68, "c": 9.586, "alpha": 82.83, "beta": 75.97, "gamma": 71.61}, "sites": [["C", "2i", 0.0263, 0.1745, 0.2924], ["C", "2i", 0.0364, 0.7035, 0.1322], ["C", "2i", 0.0396, 0.7448, 0.9824], ["C", "2i", 0.1166, 0.6275, 0.3398], ["C", "2i", 0.1482, 0.2866, 0.7651], ["C", "2i", 0.1684, 0.2177, 0.052], ["C", "2i", 0.1828, 0.7885, 0.7315], ["C", "2i", 0.2186, 0.7483, 0.8709], ["C", "2i", 0.3675, 0.2289, 0.7994], ["H", "2i", 0.0574, 0.1442, 0.4005], ["H", "2i", 0.2252, 0.5766, 0.414], ["H", "2i", 0.3809, 0.7198, 0.8922], ["H", "2i", 0.4719, 0.0721, 0.7649], ["H", "2i", 0.4541, 0.3436, 0.75], ["O", "2i", 0.21, 0.6485, 0.1979], ["O", "2i", 0.3502, 0.2303, 0.9532], ["N", "2i", 0.0954, 0.3353, 0.6321], ["N", "2i", 0.1988, 0.1785, 0.1849], ["Cl", "2i", 0.4016, 0.7874, 0.5873]], "relaxed_in": "r²SCAN+rVV10", "starting_structure": "a measured one from the Crystallography Open Database"}, "ground_state": {"method": "r²SCAN+rVV10", "program": "dft", "energy_above_hull_meV_per_atom": 359, "magnetic_order": "none"}, "notes_on_the_results": {"notes": ["Without the coupling, neither edge is a threefold level that lies clear of the other bands, so no split-off energy is given.", "The remaining notes are on the crystal's structure and ground state.", "Its volume ends 7% smaller than in the measured structure from which it began. The calculation leaves out thermal and zero-point expansion."]}, "run_times": {"this_property": ["r²SCAN single point, 2 runs (38 atoms): 7 s (32 k-points) and 17 s (120 k-points) on 16 vCPUs (AMD EPYC).", "r²SCAN single point with band energies, 2 runs (38 atoms, 32 k-points): 11 s (bands at 32 k-points) and 18 s (bands at 78 k-points) on 16 vCPUs (AMD EPYC).", "r²SCAN+SOC single point with band energies (38 atoms, 32 k-points, with a search for the band edges over many further k-points): 21 s on 16 vCPUs (AMD EPYC).", "Together these used 20 vCPU-minutes."]}}